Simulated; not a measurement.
{"series": "Crystals of Ti2 with 2 ligands bound by 1 N and 1 O to 2 metal atoms, 5 ligands bound by 1 O, 1 ligand bound by 1 O to 2 metal atoms", "what_changes": "the ligands, or the crystal's form", "about": "These values are gathered from the members' own records, and the series may have further members that aren't given here. A pair of members is compared in the methods that have both. The methods disagree on it if two put it in opposite orders, each by more than any stated margin, and it's otherwise too close to tell if one is within that margin. Signs are counted likewise. A percentage is null where the mean size is within the margin. Agreement between methods doesn't show that they're right.", "quantities": [{"quantity": "the static energy of sublimation, in kJ/mol", "methods_and_checks": ["Plane-wave PAW DFT in VASP 6.6.1, at 520 eV, without spin–orbit coupling. rev-vdW-DF2 relaxed the crystal, with its cell and in its starting symmetry unless a mode at Γ proved clearly unstable, and the free molecule. r²SCAN-D4, r²SCAN+rVV10 and, in all but the dearest crystals, PBE0-D4 are single points on those structures. The compound is taken to stay this crystal and to evaporate whole: melting, other crystal forms, the loss of a ligand and decomposition weren't calculated, so a value doesn't show that it can be sublimed. In a check against measurements, rev-vdW-DF2 met our marks for enthalpies and temperatures, but missed our mark for changes between like compounds. They're mostly halides, carbonyls, cyclopentadienyls and β-diketonates, with no amide or alkoxide. Some vibrations, single points and gases' shapes were redone after its first scores. On 69 measured crystals the enthalpy's mean error was 13% in rev-vdW-DF2, 13% in r²SCAN-D4, 19% in r²SCAN+rVV10 and 11% in PBE0-D4, with biases of +8%, +3%, +17% and +3%. Part of that is the measurements', as two of one compound differ by 13% on average, in the 39 that have several. In rev-vdW-DF2 the change between 92 like pairs was off by 14 kJ/mol (81% of its mean size), with the right sign in 40 of the 53 changes of 10 kJ/mol or more. On 29, the kelvins at which a measured pressure is reached were off by 8%, 12%, 8% and 12%, in that order of methods, and the pressures by a mean 1.0, 1.6, 1.0 and 1.7 powers of ten. For the 16 metal-organics, hypothetical packings included, log10 of the calculated pressure over the measured one averaged +1.2, +1.9, +0.1 and +2.4, and 9 M(acac)3's entropies of sublimation were 12 to 20% too high, which r²SCAN+rVV10's high enthalpies offset. Hypothetical packings were off by 24% in 25 enthalpies and 15% in 6 temperatures, in rev-vdW-DF2. The worst temperature, ZrBr4's, was off by -44%."], "members": [{"member": "Ti2(dmap)2(OiPr)6 (dmap is CN(C)CC(C)[O-]; OiPr is CC(C)[O-]) in P-1, hypothetical, packed as its analogue in COD 7027342", "note": "In the gas Ti–N is over 6% from the crystal's length, so the molecule's own bonding changes as it leaves.", "rev-vdW-DF2": 144.5, "r²SCAN-D4": 119.8, "r²SCAN+rVV10": 152.7, "PBE0-D4": 106.5}, {"member": "Ti2(C7H17N2O)2(OiPr)6 (C7H17N2O is CN(C)CC([O-])CN(C)C; OiPr is CC(C)[O-]) in C2/c, hypothetical, packed as its analogue in COD 7027343", "note": "In the gas Ti–N is over 6% from the crystal's length, so the molecule's own bonding changes as it leaves.", "rev-vdW-DF2": 159.5, "r²SCAN-D4": 132.4, "r²SCAN+rVV10": 167.3}], "agreement": {"margin": 2.0, "all methods": {"on_each_member's_sign": {"agree": 2, "disagree": 0}, "on_each_pair's_order": {"agree": 1, "disagree": 0}}, "r²SCAN-D4 against rev-vdW-DF2": {"on_each_member's_sign": {"agree": 2, "disagree": 0}, "on_each_pair's_order": {"agree": 1, "disagree": 0}, "mean_difference": -25.9, "mean_absolute_difference_as_percent_of_the_mean_size": 17.0, "mean_absolute_difference_in_changes_between_members_as_percent_of_their_mean_size": 16.0}, "r²SCAN+rVV10 against rev-vdW-DF2": {"on_each_member's_sign": {"agree": 2, "disagree": 0}, "on_each_pair's_order": {"agree": 1, "disagree": 0}, "mean_difference": 8.0, "mean_absolute_difference_as_percent_of_the_mean_size": 5.3, "mean_absolute_difference_in_changes_between_members_as_percent_of_their_mean_size": 2.7}}}]}